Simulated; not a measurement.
{"material": "amorphous SiO₂/largely crystalline HfO₂ with an oxide layer of 75% Sn and 25% Tm", "family": "dipole layers between amorphous silica and largely crystalline hafnia", "design": {"dopant": "Sn", "codopant": "Tm", "share": 25}, "added_cations_1e14_per_cm2": {"Sn": 5.44, "Tm": 1.81}, "method": "Learned potentials made this structure. NEP89 quenched the two films, and PET-MAD relaxed them, and then, with every mass set to 25 u, melted the middle of the stack at 5000 K, held it at 3200 K for 4.5 ps, cooled it to 1400 K in 9 ps and then to 100 K, and relaxed it. r²SCAN in our DFT code at 500 eV (PAW, Γ point, dipole correction) then relaxed it for up to 12 steps, towards 0.12 eV/Å. Atoms tagged 0 stayed where the potentials put them, and those tagged 2 moved as one body. The undoped stacks' and crystalline oxides' values were calculated beforehand in our DFT code, with the same PAW files. A threshold shift is the vacuum step of a blank, which is the same stack with a layer of HfO₂, less this stack's. The learned potential is poor for open 4f shells, so it melted Lu in place of Tm, and only the DFT relaxation tells the two apart. There Tm is trivalent, with its 4f electrons held in the core, so their levels are left out of the gap.", "check_against_measurements": "This method missed its check: for six elements, differences between mean shifts were 0.32 V off, where 0.25 was allowed and predicting no change gives 0.44. That supports a large change's direction, and not its size. The other quantities are unchecked. No measured shift was compared for Sn. No measured shift was compared for Tm.", "limits": "There is no silicon channel, gate metal or fixed charge, and the layer was put at the interface by hand. The potentials have no explicit long-range electrostatics. PET-MAD's energies favour large dipoles more than r²SCAN's do, so it probably exaggerates differences between layers. The slab's free faces can set its gap. The melt's height is fixed by an assumed volume for each oxide, which the added thickness mostly repeats.", "note": "This is one small glass. Its step scatters from glass to glass by 0.6 to 1.2 V, depending on the layer, so only the mean of many is a prediction. A state's shares are as our DFT code divides it among the atoms, and another division would give other shares.", "caution": "Some of these results are doubtful; see the notes after them.", "zero_of_the_shifts": "The blank only adds HfO₂ to HfO₂, which should shift nothing, yet its vacuum step lies 0.26 ± 0.05 V from that of the stack with no layer, for an unknown cause. So the zero of these shifts is unsure by about that much, and those from the blank were mostly more negative than the measured ones. This layer's mean shift is negative from the blank and positive from the stack with no layer, so the calculation doesn't show which way it moves a threshold.", "threshold_shift_of_all_cells_V": {"mean": -0.07, "standard_error": 0.075, "cells": 117, "mean_from_the_stack_with_no_layer": 0.19}, "r2SCAN": {"vacuum_step_hafnia_less_silica_eV": -2.372, "slab_gap_eV": 2.939, "highest_filled_state_shares": {"O": 0.96, "Si": 0.0, "Hf": 0.01, "Tm": 0.0, "Sn": 0.01}, "lowest_empty_state_shares": {"O": 0.6, "Si": 0.02, "Hf": 0.05, "Tm": 0.01, "Sn": 0.33}, "threshold_shift_V": 0.879, "largest_force_left_eV_per_angstrom": 0.118, "dopants": {"Sn": {"effective_coordination_number": 4.82, "oxygen_bond_angstrom": 2.037, "share_of_its_oxygens_on_Si": 0.32, "share_of_its_oxygens_on_Hf": 0.59}, "Tm": {"effective_coordination_number": 4.73, "oxygen_bond_angstrom": 2.18, "share_of_its_oxygens_on_Si": 0.45, "share_of_its_oxygens_on_Hf": 0.73}}, "Si_O_Si_bridges": 42, "oxygens_on_one_Si": 12, "O_O_bonds": 0}, "HSE06_on_that_structure": {"vacuum_step_hafnia_less_silica_eV": -2.533, "slab_gap_eV": 4.052}, "structure_from_the_learned_potentials": {"cell_angstrom": [10.5, 10.5, 29.0], "elements": "O Si Si O O Si Si O O Si O O Si O O O O O Si O O O O O O O O O Si O O Si O O O Si Si O O O Si O O O Si O O Si O O Si Si Si O Si O O O O Si O O Si Si Si O Si Si O O O O Hf Hf O Hf Hf O O O Hf Hf O O O O O O O O O O Hf O O O Hf Hf Hf O O O O O O Hf O Hf O O O O O O O O O Hf Hf Hf O O O Hf O O O Hf O O Hf Hf Hf O O Hf O O Hf O O Hf O Hf Tm Sn Sn Sn O O O O O O O O Tm O O O O O Sn Sn Sn O O", "tags": "10001011111010010011000010101010111011110000100001011100011010100010011012111211221212221212222112122111222112121122222121111112121121222211112211111111111111111111111", "positions_angstrom": [[10.064, 0.033, 9.787], [2.773, 7.508, 5.944], [5.548, 6.995, 6.748], [3.584, 1.217, 7.689], [2.776, 1.163, 10.241], [3.217, 6.475, 8.454], [9.87, 5.572, 10.468], [6.123, 0.392, 11.825], [4.845, 10.08, 9.68], [6.272, 9.902, 10.521], [7.646, 2.584, 9.129], [2.497, 7.604, 7.543], [4.458, 0.729, 15.693], [8.548, 8.969, 5.786], [0.393, 4.509, 6.523], [2.311, 8.204, 11.996], [6.854, 7.806, 7.26], [10.115, 5.268, 8.886], [4.066, 0.988, 9.256], [6.741, 8.415, 11.132], [9.142, 8.653, 8.356], [6.147, 5.694, 5.986], [2.276, 0.732, 5.557], [8.913, 0.657, 7.323], [4.641, 4.365, 12.591], [10.33, 0.14, 5.179], [2.194, 2.973, 12.31], [8.212, 4.478, 7.23], [2.11, 1.458, 11.686], [4.796, 1.503, 5.406], [9.731, 4.16, 11.235], [2.027, 4.667, 6.476], [2.995, 6.74, 10.003], [0.484, 1.596, 11.49], [5.062, 2.184, 9.695], [0.05, 9.358, 8.777], [6.134, 3.282, 9.228], [10.294, 9.66, 12.377], [1.242, 10.121, 15.318], [0.666, 6.288, 11.108], [6.69, 4.342, 6.687], [7.545, 0.778, 5.063], [4.416, 7.71, 5.792], [2.776, 3.269, 6.067], [9.928, 0.361, 11.373], [5.593, 3.934, 7.829], [2.401, 5.958, 5.508], [9.656, 5.201, 7.338], [9.346, 6.672, 6.727], [8.556, 1.092, 11.734], [8.824, 0.057, 5.791], [6.038, 4.412, 11.883], [1.728, 7.447, 10.735], [0.983, 8.407, 9.662], [1.202, 10.078, 5.884], [2.55, 5.073, 7.964], [4.798, 6.534, 8.108], [8.597, 6.578, 10.688], [6.136, 4.503, 10.264], [6.364, 1.635, 5.82], [6.852, 3.028, 12.23], [6.475, 1.238, 7.402], [7.167, 1.458, 12.471], [3.366, 1.736, 6.174], [7.773, 1.135, 8.385], [0.888, 9.844, 7.474], [7.58, 7.146, 11.828], [8.456, 7.984, 7.052], [6.737, 3.186, 5.575], [3.26, 1.102, 16.735], [7.387, 10.469, 9.47], [1.851, 8.677, 5.291], [4.391, 3.69, 19.743], [4.572, 2.302, 23.511], [9.857, 4.953, 20.333], [8.151, 3.863, 19.74], [1.319, 8.481, 19.775], [2.821, 1.153, 23.936], [7.61, 2.058, 18.835], [1.363, 6.915, 17.167], [2.818, 10.219, 22.408], [6.324, 10.218, 22.406], [4.787, 4.534, 18.01], [4.571, 3.555, 21.93], [6.716, 6.947, 15.801], [6.324, 8.845, 23.876], [9.822, 8.844, 23.888], [8.082, 8.807, 21.925], [1.782, 9.385, 18.072], [2.819, 6.406, 23.937], [6.384, 10.009, 20.303], [4.572, 0.83, 22.121], [9.819, 4.964, 22.412], [8.071, 6.083, 22.117], [6.322, 1.153, 23.934], [2.779, 9.991, 20.314], [8.078, 8.654, 19.776], [4.571, 7.552, 23.508], [2.498, 8.425, 16.378], [1.063, 8.806, 21.925], [8.074, 3.557, 21.928], [4.721, 1.764, 19.16], [1.738, 3.238, 15.659], [9.887, 2.509, 19.75], [1.07, 0.834, 22.119], [2.818, 4.966, 22.415], [4.57, 6.08, 22.122], [2.799, 0.727, 18.621], [9.249, 1.844, 16.559], [6.323, 3.594, 23.883], [4.503, 1.818, 14.56], [8.073, 0.833, 22.116], [2.45, 2.42, 19.59], [8.937, 4.282, 13.893], [1.07, 3.555, 21.932], [2.817, 8.846, 23.876], [6.321, 6.405, 23.935], [8.073, 2.3, 23.51], [6.321, 4.966, 22.412], [4.654, 8.395, 19.88], [4.572, 8.805, 21.925], [7.34, 1.3, 14.082], [2.931, 7.415, 19.806], [1.469, 5.279, 15.703], [9.86, 7.614, 19.205], [9.783, 10.075, 20.118], [4.641, 9.648, 18.322], [8.073, 7.552, 23.508], [6.423, 7.581, 19.374], [9.817, 3.592, 23.886], [9.456, 0.997, 18.581], [5.218, 5.506, 16.41], [1.068, 7.553, 23.509], [2.788, 4.797, 20.315], [9.818, 6.401, 23.937], [9.821, 10.214, 22.41], [9.821, 1.149, 23.937], [1.069, 6.081, 22.121], [6.208, 0.656, 18.566], [9.773, 5.98, 15.87], [8.262, 5.106, 18.226], [1.035, 3.802, 19.751], [2.821, 3.595, 23.887], [1.07, 2.299, 23.514], [5.817, 8.75, 16.509], [8.256, 2.747, 15.029], [1.459, 9.257, 13.414], [8.104, 5.966, 14.67], [6.709, 5.838, 12.362], [3.547, 5.157, 15.43], [5.905, 0.576, 16.539], [10.194, 2.09, 14.136], [7.928, 9.869, 18.155], [4.283, 7.338, 16.858], [6.893, 4.337, 15.503], [6.271, 4.428, 20.307], [3.441, 3.497, 13.964], [2.466, 0.397, 12.83], [1.213, 4.983, 13.795], [4.196, 9.602, 15.402], [1.835, 7.701, 14.692], [0.769, 4.548, 17.882], [9.959, 6.074, 17.885], [0.769, 1.526, 15.819], [0.197, 3.577, 12.825], [8.296, 7.437, 13.287], [0.833, 1.186, 17.848]]}, "structure_after_r2SCAN": {"cell_angstrom": [10.5, 10.5, 29.0], "elements": "O Si Si O O Si Si O O Si O O Si O O O O O Si O O O O O O O O O Si O O Si O O O Si Si O O O Si O O O Si O O Si O O Si Si Si O Si O O O O Si O O Si Si Si O Si Si O O O O Hf Hf O Hf Hf O O O Hf Hf O O O O O O O O O O Hf O O O Hf Hf Hf O O O O O O Hf O Hf O O O O O O O O O Hf Hf Hf O O O Hf O O O Hf O O Hf Hf Hf O O Hf O O Hf O O Hf O Hf Tm Sn Sn Sn O O O O O O O O Tm O O O O O Sn Sn Sn O O", "tags": "10001011111010010011000010101010111011110000100001011100011010100010011012111211221212221212222112122111222112121122222121111112121121222211112211111111111111111111111", "positions_angstrom": [[10.08, 0.061, 9.766], [2.773, 7.508, 5.944], [5.548, 6.995, 6.748], [3.584, 1.217, 7.689], [2.782, 1.387, 10.177], [3.217, 6.475, 8.454], [9.846, 5.694, 10.422], [6.161, 0.541, 11.849], [4.819, 10.196, 9.73], [6.251, 10.03, 10.545], [7.688, 2.596, 9.102], [2.497, 7.604, 7.543], [4.543, 1.273, 15.474], [8.548, 8.969, 5.786], [0.393, 4.509, 6.523], [2.286, 8.343, 11.951], [6.854, 7.806, 7.26], [10.115, 5.268, 8.886], [4.081, 1.103, 9.252], [6.701, 8.541, 11.12], [9.142, 8.653, 8.356], [6.147, 5.694, 5.986], [2.276, 0.732, 5.557], [8.913, 0.657, 7.323], [4.686, 4.69, 12.348], [10.33, 0.14, 5.179], [2.165, 3.248, 12.206], [8.212, 4.478, 7.23], [2.099, 1.719, 11.592], [4.796, 1.503, 5.406], [9.61, 4.336, 11.264], [2.027, 4.667, 6.476], [2.992, 6.755, 10.008], [0.496, 1.779, 11.353], [5.113, 2.266, 9.718], [0.05, 9.358, 8.777], [6.203, 3.327, 9.211], [10.305, 9.9, 12.386], [1.312, 10.536, 15.208], [0.672, 6.327, 11.106], [6.69, 4.342, 6.687], [7.545, 0.778, 5.063], [4.416, 7.71, 5.792], [2.776, 3.269, 6.067], [9.953, 0.545, 11.307], [5.593, 3.934, 7.829], [2.401, 5.958, 5.508], [9.656, 5.201, 7.338], [9.346, 6.672, 6.727], [8.565, 1.264, 11.64], [8.824, 0.057, 5.791], [6.156, 4.603, 11.807], [1.741, 7.493, 10.732], [0.971, 8.395, 9.641], [1.202, 10.078, 5.884], [2.55, 5.073, 7.964], [4.798, 6.534, 8.108], [8.636, 6.78, 10.571], [6.335, 4.582, 10.2], [6.364, 1.635, 5.82], [6.904, 3.222, 12.307], [6.475, 1.238, 7.402], [7.22, 1.624, 12.442], [3.366, 1.736, 6.174], [7.773, 1.135, 8.385], [0.888, 9.844, 7.474], [7.641, 7.333, 11.735], [8.456, 7.984, 7.052], [6.737, 3.186, 5.575], [3.329, 1.668, 16.493], [7.387, 10.507, 9.486], [1.851, 8.677, 5.291], [4.479, 4.372, 19.569], [4.683, 3.093, 23.308], [9.976, 5.715, 20.114], [8.236, 4.593, 19.531], [1.45, 9.184, 19.603], [2.932, 1.945, 23.732], [7.687, 2.789, 18.649], [1.466, 7.533, 17.104], [2.93, 11.01, 22.205], [6.435, 11.009, 22.203], [4.9, 5.161, 17.837], [4.682, 4.346, 21.726], [6.802, 7.466, 15.626], [6.435, 9.636, 23.673], [9.933, 9.635, 23.684], [8.193, 9.598, 21.721], [1.954, 10.035, 17.906], [2.93, 7.197, 23.733], [6.481, 10.747, 20.108], [4.683, 1.621, 21.917], [9.93, 5.755, 22.209], [8.182, 6.874, 21.913], [6.433, 1.944, 23.731], [2.877, 10.74, 20.124], [8.204, 9.388, 19.593], [4.682, 8.344, 23.305], [2.618, 8.999, 16.26], [1.174, 9.598, 21.721], [8.185, 4.348, 21.724], [4.815, 2.449, 18.944], [1.731, 3.73, 15.501], [9.979, 3.245, 19.575], [1.181, 1.625, 21.916], [2.929, 5.757, 22.211], [4.681, 6.871, 21.918], [2.92, 1.414, 18.41], [9.308, 2.358, 16.399], [6.434, 4.386, 23.679], [4.583, 2.331, 14.314], [8.184, 1.624, 21.913], [2.557, 3.142, 19.345], [9.102, 4.688, 13.955], [1.181, 4.346, 21.729], [2.928, 9.637, 23.673], [6.432, 7.196, 23.732], [8.184, 3.091, 23.307], [6.432, 5.758, 22.208], [4.796, 9.121, 19.706], [4.683, 9.596, 21.721], [7.47, 1.502, 14.054], [3.071, 8.148, 19.688], [1.527, 5.819, 15.556], [9.97, 8.355, 19.02], [9.861, 10.816, 19.965], [4.76, 10.32, 18.13], [8.184, 8.344, 23.304], [6.555, 8.31, 19.178], [9.928, 4.383, 23.683], [9.542, 1.715, 18.426], [5.268, 6.079, 16.209], [1.179, 8.344, 23.306], [2.892, 5.519, 20.11], [9.929, 7.192, 23.734], [9.932, 11.006, 22.207], [9.932, 1.94, 23.734], [1.18, 6.872, 21.918], [6.31, 1.359, 18.341], [9.897, 6.642, 15.716], [8.381, 5.832, 18.018], [1.142, 4.503, 19.556], [2.932, 4.386, 23.684], [1.181, 3.091, 23.311], [5.968, 9.324, 16.366], [8.239, 3.124, 14.863], [1.52, 9.55, 13.303], [8.203, 6.38, 14.614], [6.868, 5.992, 12.317], [3.595, 5.668, 15.274], [5.979, 1.214, 16.343], [10.242, 2.416, 13.968], [8.03, 10.579, 17.977], [4.414, 7.922, 16.711], [6.937, 4.795, 15.368], [6.376, 5.177, 20.113], [3.431, 4.006, 13.78], [2.52, 0.668, 12.731], [1.339, 5.4, 13.642], [4.321, 10.14, 15.247], [1.972, 8.089, 14.641], [0.834, 5.166, 17.667], [10.101, 6.773, 17.74], [0.838, 1.974, 15.642], [0.26, 3.962, 12.782], [8.396, 7.719, 13.138], [0.918, 1.795, 17.693]]}, "notes_on_the_results": {"known_limit": "Where our DFT code holds a lanthanide's 4f shell in the core, it uses pslibrary's PAW files with an added f projector. That projector was set by agreement with VASP, so a repeat in VASP isn't wholly independent. "}, "run_times": ["melt and quench of 2 cells with the learned potential PET-MAD, 64 runs (167 atoms): 2,134 to 5,450 s each on 4 vCPUs (AMD EPYC, Intel Xeon).", "r²SCAN relaxation in our DFT code, 127 runs (167 atoms): 148 to 1,973 s each on 16 vCPUs (AMD EPYC, Intel Xeon).", "HSE06 single point in our DFT code, 4 runs (167 atoms): 492 to 807 s each on 16 vCPUs (AMD EPYC)."]}